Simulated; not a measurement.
{"formula": "ZnP2", "space_group": "P4_32_12", "property": "Seebeck coefficient against doping and temperature", "of": {"carriers": "holes"}, "method": {"name": "Boltzmann equation at a constant relaxation time, on r²SCAN's bands with spin–orbit coupling", "program": "The DFT code and BoltzTraP2 26.3.1", "known_error": "In our only tests with gaps over 1 eV in r²SCAN, on three oxides and TiCoSb, whose gaps reach 2.2 eV, it fell short of all 14 measured coefficients, typically by a third. Our checks add no k-points between the lines that a note describes, so a value can occasionally be off by several times what they show, above all where many bands cross near an edge, as in a supercell."}, "notes": ["Each mass is that of one parabolic band with as many holes and the same conductivity or Seebeck coefficient.", "The values without an axis are for grains of all orientations side by side.", "While one sign of carrier conducts, the coefficient depends on how the relaxation time changes with energy, and not on its length. The second set of values has scattering in proportion to the density of states, which in doped crystals missed measurements by more, nearly always falling short, and sometimes had the wrong sign.", "The highest power factor is sought among the dopings of 10¹⁷ to 10²¹ per cm³ that give the coefficient the carriers' own sign, and leave the Fermi level within 0.5 eV of the gap.", "Doping only moves the Fermi level in the static crystal's bands, which is crude at 10²¹ per cm³. Phonon drag and polarons are left out, and whether the crystal can be so doped or so heated isn't calculated.", "The remaining notes are on the crystal's structure and ground state.", "The gap in r²SCAN is typically 20 to 30% too narrow, by our tests."], "structure": {"cell": {"a": 5.059, "c": 18.432}, "sites": [["Zn", "8b", 0.1374, 0.3457, 0.1991], ["P", "8b", 0.0087, 0.0178, 0.374], ["P", "8b", 0.1808, 0.6967, 0.441]], "relaxed_in": "r²SCAN", "starting_structure": "a measured one from the Crystallography Open Database"}, "values": {"net_doping_per_cm3": [1e+18, 1e+19, 1e+20, 1e+21], "seebeck_coefficient_microvolt_per_K": {"300 K": [569, 372, 188, 69], "600 K": [675, 477, 284, 117], "900 K": [731, 533, 336, 152]}, "seebeck_coefficient_with_scattering_by_density_of_states_microvolt_per_K": {"300 K": [503, 307, 126, null], "600 K": [599, 401, 208, 46], "900 K": [659, 461, 265, 86]}, "seebeck_coefficient_by_axis_microvolt_per_K": {"a": {"300 K": [566, 370, 186, 71], "600 K": [675, 477, 284, 118], "900 K": [732, 534, 338, 154]}, "c": {"300 K": [572, 375, 189, null], "600 K": [675, 477, 284, 116], "900 K": [730, 532, 335, 150]}}, "conductivity_over_relaxation_time_1e18_per_ohm_m_s": {"300 K": [0.046, 0.45, 4.3, 29], "600 K": [0.033, 0.33, 3.2, 24], "900 K": [0.025, 0.25, 2.4, 20]}, "conductivity_over_relaxation_time_by_axis_1e18_per_ohm_m_s": {"a": {"300 K": [0.033, 0.33, 3.0, 21], "600 K": [0.024, 0.24, 2.3, 17], "900 K": [0.018, 0.18, 1.7, 14]}, "c": {"300 K": [0.071, 0.71, 6.7, null], "600 K": [0.053, 0.52, 5.1, 38], "900 K": [0.039, 0.39, 3.8, 31]}}, "undoped_seebeck_coefficient_microvolt_per_K": {"900 K": 34}, "undoped_seebeck_coefficient_with_scattering_by_density_of_states_microvolt_per_K": {"900 K": -363}, "undoped_seebeck_coefficient_by_axis_microvolt_per_K": {"a": {"900 K": -203}, "c": {"900 K": 391}}, "undoped_conductivity_over_relaxation_time_1e18_per_ohm_m_s": {"900 K": 0.00048}, "undoped_conductivity_over_relaxation_time_by_axis_1e18_per_ohm_m_s": {"a": {"900 K": 0.00043}, "c": {"900 K": 0.00058}}, "undoped_carriers_of_each_sign_per_cm3": {"900 K": 9800000000000000.0}, "fermi_level_below_the_valence_band_top_eV": {"300 K": [-0.1, -0.04, 0.03, 0.15], "600 K": [-0.28, -0.16, -0.04, 0.12], "900 K": [-0.48, -0.31, -0.12, 0.08]}, "conductivity_mass_in_electron_masses": {"300 K": [0.62, 0.62, 0.66, 0.96], "600 K": [0.85, 0.85, 0.88, 1.2], "900 K": [1.1, 1.1, 1.2, 1.4]}, "seebeck_mass_in_electron_masses": {"300 K": [1.8, 1.8, 1.9, 2.4], "600 K": [2.0, 2.0, 2.1, 2.2], "900 K": [2.1, 2.1, 2.1, 2.1]}, "highest_power_factor_over_relaxation_time_1e10_W_per_m_K2_s": {"300 K": null, "600 K": 37, "900 K": 47}, "doping_at_that_power_factor_per_cm3": {"300 K": null, "600 K": 5e+20, "900 K": 7e+20}, "seebeck_coefficient_at_that_power_factor_microvolt_per_K": {"300 K": null, "600 K": 162, "900 K": 181}, "gap_of_these_bands_eV": 1.63}, "ground_state": {"method": "r²SCAN", "program": "dft", "energy_above_hull_meV_per_atom": 0, "magnetic_order": "none"}, "notes_on_the_results": {"notes": ["The bands have a gap of 1.63 eV, against a gap of 1.63 eV without spin–orbit coupling.", "The sums count the calculated bands' states within 1.2 eV of the band edges, with BoltzTraP2's limit on the Fermi function's argument (fd._FD_XMAX) set to 60. For the second set, our script finds the mean squared velocity at each energy in bins of 0.005 meV, on up to eight randomly shifted k-meshes.", "BoltzTraP2 interpolated the bands from 900 k-points that symmetry leaves distinct, and misses further points near the edges by about 1 meV. The crystal's lattice planes lie up to 18.4 Å apart, so each k-point near a band edge was put on a line of 16 across the zone, at right angles to those planes. As a check, the sums were repeated with lines of half as many, and with a Fourier series that is smoother from one line to the next, each time with other random shifts. That changes the given tables of Seebeck coefficients and conductivities by 5% or less, with a coefficient's size taken as at least 86 μV/K and at most 500. Any that it changes by over 5%, or doesn't give, is null, as is an axis's coefficient wherever its conductivity is. So is any mass or power factor that rests on one, or itself changes by over 10%, or whose best doping isn't settled.", "The undoped values hang on the gap, and the coefficient above all on the assumption that electrons and holes have the same relaxation time. At 900 K the two sets disagree even in its sign, so the bands alone don't settle it. At 900 K they hold only for a perfect crystal, since a real one's defects can outnumber so few carriers. At 300 and 600 K so few carriers cross the gap that they aren't given."]}, "run_times": {"this_property": ["r²SCAN+SOC single point with band energies, 7 runs (24 atoms, 32 k-points): from 37 s (bands at 20 k-points) to 9.7 min (bands at 192 k-points) on 16 vCPUs, summing to 29 min.", "BoltzTraP2, band interpolation and Boltzmann transport, 3 runs (24 atoms, 42 bands): from 30 s (500 irreducible k-points) to 78 s (900 irreducible k-points) on 4 vCPUs (AMD EPYC), summing to 2.6 min.", "Together these used 7.8 vCPU-hours."]}}